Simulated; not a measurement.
{"formula": "Ce3PuO8", "space_group": "R-3m", "property": "effective masses", "method": {"name": "r²SCAN without spin–orbit coupling or phonons, as the bare bands' conductivity masses, averaged over each edge's carriers at 300 K", "program": "The DFT code and BoltzTraP2 26.3.1"}, "notes": ["A carrier's mass is the harmonic mean over directions.", "The distance to the next band is the least at one k-point, among the states within 0.1 eV of the edge.", "The moments are held in their order, which a real crystal may have lost at 300 K. Another order, even of nearly the same energy, can halve or double a heavy mass.", "Values are capped at 50 mₑ. A heavier mass is only rough, and the interpolation's noise can make it far too light.", "In reality an actinide's 5f bands are much changed by spin–orbit coupling and by correlation, which are left out, so the figures for any edge that is made of them are only a rough guide.", "The remaining notes are on the crystal's structure and ground state.", "A partly filled 5f shell has several states in r²SCAN, and a calculation can end in one that is up to 0.1 eV per atom above the lowest, with another gap and another ranking of the magnetic orders.", "r²SCAN puts the filled 5f levels of plutonium too high and the empty ones too low, so the real gap may be much wider than r²SCAN's, as it was by 1.5 to 2 eV in our tests of three dioxides.", "The ground state's two gaps alone don't show whether spin–orbit coupling has inverted the bands.", "With spin–orbit coupling a gap in r²SCAN is usually too narrow, unless the bands are inverted, so it needn't be nearer the real one than the gap without.", "r²SCAN can choose the wrong magnetic order, or give one to a crystal that really has none."], "caution": "Some of these results are doubtful; see the notes after them.", "structure": {"cell": {"a": 3.833, "c": 37.686}, "sites": [["Ce", "3a", 0, 0, 0], ["Ce", "6c", 0, 0, 0.2498], ["Pu", "3b", 0, 0, 0.5], ["O", "6c", 0, 0, 0.0627], ["O", "6c", 0, 0, 0.1865], ["O", "6c", 0, 0, 0.3124], ["O", "6c", 0, 0, 0.4379]], "relaxed_in": "r²SCAN", "starting_structure": "a guess, made by putting other elements into another crystal's structure, and relaxing or resizing it with learned potentials"}, "values": {"electron_mass_mₑ": 14, "electron_masses_by_direction_mₑ": {"in the ab plane": 9.3, "along c": "over 50"}, "electron_density_of_states_mass_mₑ": 16, "effective_density_of_conduction_states_at_300_K_per_cm3": 1.6e+21, "distance_to_the_next_conduction_band_of_its_spin_eV": 0.0, "hole_mass_mₑ": 21, "hole_masses_by_direction_mₑ": {"in the ab plane": 14, "along c": "over 50"}, "hole_density_of_states_mass_mₑ": 8.7, "effective_density_of_valence_states_at_300_K_per_cm3": 6.4e+20, "distance_to_the_next_valence_band_of_its_spin_eV": 0.14}, "ground_state": {"method": "r²SCAN", "program": "dft", "energy_above_hull_meV_per_atom": 0, "magnetic_order": "antiferromagnetic", "kind_of_order_is_decided_in_this_method": false}, "notes_on_the_results": {"notes": ["Spin–orbit coupling, which is left out, takes much of r²SCAN's gap, so the real masses may be far from these, and even several times lighter.", "Electrons: 9.30 mₑ in the ab plane and 1200 along c, with a harmonic mean of 13.9. Their density-of-states mass, with all bands and valleys, is 16.0 mₑ. At the edge's own wavevector, the next band of its spin lies 0.03 eV higher. Among the states within 0.1 eV of the edge, that vertical distance falls to zero.", "Holes: 13.8 mₑ in the ab plane and over 31000 along c, with a harmonic mean of 20.7. Their density-of-states mass, with all bands and valleys, is 8.65 mₑ. At the edge's own wavevector, the next band of its spin lies 0.25 eV lower. Among the states within 0.1 eV of the edge, that vertical distance falls to about 0.14 eV.", "The gap of these bands, 0.97 eV, is well under HSE06's, 2.55, so their edges may be other states than the real ones, or have other shapes.", "The conduction band may be cerium's 4f, which r²SCAN misplaces.", "The magnetic cell is twice as large as the crystal's primitive cell. That folds the bands, so the next band can be the same one, brought from another wavevector.", "The remaining notes are on the crystal's structure and ground state.", "The ground state's moments on plutonium are the spins alone, without the orbital moments that spin–orbit coupling brings. The real moments on plutonium, and their order, may be quite different, or they may vanish.", "The magnetic order is undecided, since the states that were compared may fill their orbitals differently.", "Against the structure on which the magnetic orders were first compared, the lowest one's relaxation strains the crystal by up to 1.6%."], "on_the_method": {"known_error": "We have no test on magnets or on bands as narrow as its electrons' and holes', whose masses depend strongly on the functional, and whose real carriers often hop as small polarons."}}, "run_times": {"this_property": ["r²SCAN single point with band energies, 6 runs (24 atoms, 64 k-points, spin-polarised): from 2.6 min (bands at 160 k-points) to 5.2 min (bands at 167 k-points) on 16 vCPUs, summing to 20 min.", "BoltzTraP2, band interpolation and Boltzmann transport (24 atoms, 66 bands, 186 irreducible k-points): 21 s on 4 vCPUs (AMD EPYC).", "Together these used 5.4 vCPU-hours."]}}